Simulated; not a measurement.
{"formula": "HfO2", "space_group": "P4_2/nmc", "property": "point defect", "of": {"defect": "N on O's site"}, "method": {"name": "HSE06 supercell at one k-point, with the atoms relaxed from where r²SCAN left them after a search in PBEsol, and corrected for its size, with r²SCAN's changes of energy in a larger supercell of 144 atoms", "program": "VASP 6.6.1, with our DFT code for the band gap and the permittivities, and pydefect 0.10.1 for the correction", "known_error": "Only two deep acceptors' levels were checked, which were 0.06 and 0.13 eV deeper than measured; those tests had no larger supercell and no relaxation in the hybrid."}, "notes": ["Charges from +3 to −1 were calculated, in a supercell of 60 atoms whose images lie 9.5 Å apart. There, at one mean-value k-point, away from Γ, VASP relaxed 25 defect structures with PBEsol, and then, with r²SCAN, the best at each charge that the defect held. A relaxation stops, often at its first step in the second functional, once it is predicted to gain under 4 meV more in the first or 8 meV in the second, and that gain is counted. One that runs out of steps may have up to 50 meV left. The size correction (after Kumagai and Oba) uses a static permittivity of 17 to 174 by axis.", "The remaining notes are on the crystal's structure and ground state.", "The gap in r²SCAN is typically 20 to 30% too narrow, by our tests."], "caution": "Some of these results are doubtful; see the notes after them.", "values": {"host_band_gap_eV": 6.37, "stable_charges": [3, 1, -1], "further_charges_may_be_stable": true, "transition_levels": [{"charges": "+3/+1", "above_valence_band_eV": 2.12, "below_conduction_band_eV": 4.25}, {"charges": "+1/-1", "above_valence_band_eV": 2.46, "below_conduction_band_eV": 3.9}]}, "structure": {"origin_choice": 2, "cell": {"a": 3.577, "c": 5.203}, "sites": [["Hf", "2a", 0.75, 0.25, 0.75], ["O", "4d", 0.25, 0.25, 0.0539]], "relaxed_in": "r²SCAN", "starting_structure": "a calculated one from the Materials Project"}, "ground_state": {"method": "r²SCAN", "program": "our DFT code", "energy_above_hull_meV_per_atom": 48, "magnetic_order": "none"}, "notes_on_the_results": {"notes": ["VASP then relaxed the perfect cell and five of the defect's structures in HSE06, on the same lattice. The perfect cell's atoms hardly moved. The valence-band top is the perfect cell's highest level, moved by r²SCAN's step from its k-point to the true top, and the gap of 6.4 eV is HSE06's by our DFT code. These values leave out spin–orbit coupling, which hardly changes the ground state's gap.", "With r²SCAN, VASP also relaxed the states that are stable or nearly so in a larger supercell, of 144 atoms whose images lie 12.6 Å apart, and corrected them likewise. That changed their energies by −0.11 eV at +3, −0.16 eV at +2, −0.15 eV at +1, −0.10 eV at 0 and −0.04 eV at −1. HSE06 wasn't run in that cell, and its energies at those charges are given the same changes.", "As the Fermi level rises through the gap, the defect's charge goes from +3 to +1, then −1. (+3/+1) lies 2.12 eV above the valence-band top and 4.25 eV below the conduction-band bottom. It takes more than one electron at once (negative U), and there the charge +2 lies 0.21 eV higher. (+1/−1) lies 2.46 eV above the valence-band top and 3.90 eV below the conduction-band bottom. It takes more than one electron at once (negative U), and there the charge 0 lies 0.67 eV higher.", "Counting from the valence-band top, the study from r²SCAN's energies, in the same gap, has (+3/+1) at 1.94 eV; (+1/−1) at 2.31 eV.", "At a charge of −1, it has 4 Hf at 2.04 to 2.24 Å, where O had 4 Hf at 2.06 to 2.39 Å. At a charge of +1, it has 1 O at 1.47 Å and 4 Hf at 2.08 to 2.53 Å, where O had 4 Hf at 2.06 to 2.39 Å, and one O atom has moved 1.1 Å towards the defect's site. At a charge of +3, it has 2 O at 1.41 to 1.45 Å and 2 Hf at 2.11 to 2.25 Å, where O had 4 Hf at 2.06 to 2.39 Å (of which 2 Hf are now 3.33 to 3.64 Å away), and lies 1.5 Å off the site, and one O atom has moved 0.9 Å towards the defect's site.", "The defect's own relaxation in HSE06 gained 0.01 eV at +3, 0.01 eV at +2, 0.01 eV at +1, 0.04 eV at 0 and 0.00 eV at −1.", "No charge more positive than +3 was calculated, though it may reach one, so a level may be missing. Only the nearest neighbours are listed, so longer bonds may be left out.", "HSE06 often makes so wide a gap too narrow, by a few tenths of an eV or, in the widest, by over 2 eV, so levels may lie further from one edge or both than is given, and one just inside the true gap may be missed.", "The remaining notes are on the crystal's structure and ground state.", "The crystal lies 48 meV per atom above another structure of this formula, a measured one (COD 1528988) in space group P2_1/c."]}, "run_times": {"this_property": ["Our DFT code, r²SCAN single point (6 atoms, 150 k-points): 5 s on 4 vCPUs (AMD EPYC).", "Our DFT code, HSE06 single point with band energies (6 atoms, 72 k-points, bands at 3 k-points): 16 s on 16 vCPUs (AMD EPYC).", "Our DFT code, r²SCAN single point with band energies (6 atoms, 256 k-points, bands at 4 k-points): 7 s on 4 vCPUs (AMD EPYC).", "Our DFT code, r²SCAN DFPT Γ-point phonons, permittivity and Born charges with their ground state (6 atoms, 150 k-points, further k-points of its own for the field's response): 28 s on 4 vCPUs (AMD EPYC).", "pydefect, finite-size charge corrections, 33 runs: 2 to 5 s each on 4 vCPUs, summing to 87 s.", "Its runs, timed or not, include those on the perfect crystal, and the semilocal search for the defect's structures."]}}